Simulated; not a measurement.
{"formula": "Bi2Fe4O9", "space_group": "Pbam", "property": "vacancy", "of": {"defect": "Bi vacancy", "charge": 0}, "method": {"name": "r²SCAN+U (U = 2.5 eV on Fe) supercell, relaxed in a fixed cell", "program": "dft"}, "notes": ["It is in an antiferromagnetic supercell of 120 atoms that repeats every 12.1 Å.", "In the compound the chemical potential of Bi is at most its element's, and wherever it is lower, the vacancy costs less by as much.", "Only the neutral defect was calculated, though in a crystal with a gap a charged one may cost less.", "The values leave out spin–orbit coupling.", "The remaining notes are on the crystal's structure and ground state.", "A non-collinear magnetic order, of which none was calculated, may be lower.", "In our tests on oxides, the gap in r²SCAN with a U missed measured ones by 0.5 eV on average, and was about as often too wide as too narrow.", "r²SCAN+U can choose the wrong magnetic order, or give one to a crystal that really has none."], "caution": "The crystal's structure or ground state is in some doubt; see the notes after the results.", "structure": {"cell": {"a": 8.036, "b": 8.462, "c": 6.036}, "sites": [["Bi", "4g", 0.1796, 0.3245, 0], ["Fe", "4e", 0, 0, 0.2592], ["Fe", "4h", 0.1474, 0.6638, 0.5], ["O", "2d", 0, 0.5, 0.5], ["O", "4g", 0.1503, 0.0692, 0], ["O", "4h", 0.134, 0.0931, 0.5], ["O", "8i", 0.1304, 0.7938, 0.2415]], "relaxed_in": "r²SCAN+U (U = 2.5 eV on Fe)", "starting_structure": "a measured one from the Crystallography Open Database"}, "values": {"formation_energy_with_its_atom_put_in_its_element_eV": 6.6, "element_as": "rhombohedral Bi (space group R-3m)", "change_of_net_moment_muB": 1.0}, "ground_state": {"method": "r²SCAN+U", "program": "dft", "energy_above_hull_meV_per_atom": 0, "magnetic_order": "antiferromagnetic"}, "notes_on_the_results": {"notes": ["A magnetic order or a slight distortion makes its Bi atoms unlike, and this is the cheapest that was calculated.", "Relaxing moves the nearest atoms: 4 O by 0.07 to 0.34 Å outwards. The only distance that shortens by 0.4 Å or more, to under 3.6 Å, is O–O, from 4.09 to 3.59 Å.", "The crystal's gap in r²SCAN+U is 2.60 eV, and the vacancy leaves 3.0 empty states in it, about 0.7 eV above the valence band, and 2.0 empty states in it, about 2.3 eV above the valence band. Further empty levels lie down to about 0.3 eV under the conduction band.", "If Bi's charge in the crystal is +3, as was assumed, its vacancy leaves three holes. A U can hold them on single atoms, so relaxations were started with them on chosen atoms, and with none chosen. In the lowest, they go partly to 2 Fe at 3.4 Å and 1 Fe at 3.5 Å from the empty site. The moment within those atoms' spheres is 3.2 to 3.3 μB, against 3.9 in the crystal. Of the three starts, one ended in that state. The start on 1 Fe at 3.4 Å, 1 Fe at 3.5 Å and 1 Fe at 3.6 Å ended with them partly on 1 Fe at 3.4 Å and 1 Fe at 3.5 Å, 0.10 eV higher. The start on 1 Fe at 3.4 Å, 1 Fe at 3.5 Å and 1 Fe at 5.4 Å ended with them partly on 1 Fe at 3.4 Å and 1 Fe at 3.5 Å, 0.10 eV higher. No start put a lone hole on a single anion. Other placements may be lower.", "A learned potential (PET-OMat) finds the crystal itself ready to distort, which may be its own error, so DFT started from the undistorted crystal. There was no general search for other minima, and one may be lower. Two further starting structures for DFT, on one of the sites, had a new bond between two of the vacancy's anions. Those gave no clearly lower form. Also relaxed: another Bi, 0.08 eV higher (its largest move is O's 0.45 Å and its shortest new contact is Bi–O at 2.61 Å); Bi from a starting structure with bonded anions, 0.74 eV higher (its largest move is O's 2.00 Å and its shortest new contact is O–O at 1.32 Å); Bi from a starting structure with bonded anions, 1.32 eV higher (its largest move is O's 1.07 Å and its shortest new contact is O–O at 1.47 Å).", "The remaining notes are on the crystal's structure and ground state.", "In its magnetic order, a distortion shifts atoms by up to 0.01 Å, which is averaged out in the structure that is given."]}, "run_times": {"this_property": ["The learned potential PET-OMat, relaxations of a supercell with a vacancy (119 atoms, 2 defect positions): 2.8 min on 16 vCPUs (AMD EPYC).", "r²SCAN+U relaxation in a fixed cell, 13 runs (4 k-points, spin-polarised): from 2.3 min (120 atoms, 5 steps) to 12 min (119 atoms, 15 steps) on 16 vCPUs (AMD EPYC), summing to 74 min.", "r²SCAN+U single point, 4 runs (spin-polarised): from 18 s (60 atoms, 8 k-points) to 6.0 min (119 atoms, 16 k-points) on 16 vCPUs (AMD EPYC), summing to 13 min.", "Together these used 24 vCPU-hours.", "Its runs, timed or not, include those on the perfect crystal, but not any shared ones behind its element's energy."]}}